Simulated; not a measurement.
{"formula": "YbGeI4", "space_group": "C2/m", "property": "a calculation that gave no result", "of": {"calculation": "an absorption spectrum with spin–orbit coupling", "settings": {"gap": "HSE06", "wavelength": 589, "thickness": 500}}, "method": {"name": "an absorption spectrum with spin–orbit coupling, for the crystal as relaxed in r²SCAN+rVV10", "program": "dft"}, "notes": ["The remaining notes are on the crystal's structure and ground state.", "r²SCAN binds trivalent Yb too weakly, by about 0.6 eV for each Yb atom beyond its usual error, and divalent YbCl₂ by 0.4, in our tests against measurement. It also puts Yb's filled 4f levels too high, which narrows the gap of a compound of divalent Yb or closes it.", "The ground state's two gaps alone don't show whether spin–orbit coupling has inverted the bands.", "With spin–orbit coupling a gap in r²SCAN+rVV10 is usually too narrow, unless the bands are inverted, so it needn't be nearer the real one than the gap without."], "caution": "The crystal's structure or ground state is in some doubt; see the notes after the results.", "structure": {"cell": {"a": 15.755, "b": 4.32, "c": 7.506, "beta": 118.53}, "sites": [["Yb", "2a", 0, 0, 0], ["Ge", "2d", 0, 0.5, 0.5], ["I", "4i", 0.1262, 0, 0.4661], ["I", "4i", 0.3721, 0, 0.0457]], "relaxed_in": "r²SCAN+rVV10", "starting_structure": "a calculated one from the Open Quantum Materials Database"}, "ground_state": {"method": "r²SCAN+rVV10", "program": "dft", "energy_above_hull_meV_per_atom": 26, "magnetic_order": "none"}, "notes_on_the_results": {"notes": ["With spin–orbit coupling r²SCAN's bands have no gap, against 0.27 eV without it, and a metal's spectrum with the coupling hasn't been set up here.", "The remaining notes are on the crystal's structure and ground state.", "In r²SCAN+rVV10, a gap as narrow as this crystal's is often half the real one, or less."]}, "run_times": {"this_calculation": ["r²SCAN single point, 2 runs (6 atoms): 12 s (48 k-points) and 21 s (200 k-points) on 4 vCPUs (Intel Xeon).", "r²SCAN single point with band energies (6 atoms, 108 k-points, bands at 146 k-points): 14 s on 16 vCPUs (Intel Xeon).", "r²SCAN single point with band energies (6 atoms, 108 k-points, bands at 20 k-points): 19 s on 4 vCPUs (Intel Xeon).", "r²SCAN+SOC single point with band energies (6 atoms, 64 k-points, with a search for the band edges over many further k-points): 20 s on 16 vCPUs (Intel Xeon).", "Together these used 13 vCPU-minutes."]}}